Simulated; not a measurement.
{"formula": "Ba2MgPd3As4", "space_group": "P-4m2", "property": "optical response and colour of a metal", "method": {"name": "r²SCAN", "program": "dft", "known_error": "In our tests on 21 metals, its reflectance near 633 nm missed the measured one by 4 percentage points in the median, but by 19 to 28 in copper, TiN and AuAl₂, and in an earlier test by 38 in VN."}, "notes": ["The spectrum is that of independent particles, without local fields or spin–orbit coupling. The free electrons' damping isn't calculated, but taken as 0.1 eV. The transitions between bands are smeared by 0.1 eV, and their lifetimes, which would smooth peaks and dips, are left out.", "A reflectance is a flat surface's at normal incidence, and the colour is that of its mirror reflection in daylight. They and ε are means over polarisations. The film is free-standing and has that mean ε, and the sunlight is AM1.5G. The sphere is far smaller than the wavelength, and a value for a range is a mean over photon energy. The dip is the lowest clear local minimum from 390 to 750 nm, and its place is only rough.", "The lowest plasmon is taken as the first energy at which ε₁ rises through zero with an ε₂ under 2, or under 5 if that zero is sharp. The strongest peak of energy loss can lie far higher. Over 8 eV ε₁ often grazes zero, so the plasmon can be many eV wide, and another zero could have counted. Its energy hasn't been tested against measurement."], "values": {"unscreened_plasma_energy_of_free_electrons_eV": 3.55, "least_unscreened_plasma_energy_over_polarisations_eV": 2.1, "polarisation_of_plasmon_and_onset": "across c", "lowest_plasmon_eV": 12.63, "interband_onset_eV": null, "reflectance_percent": {"450 nm": 30, "550 nm": 24, "633 nm": 39, "650 nm": 41}, "permittivity_at_633_nm": {"ε1": -1.6, "ε2": 5.2}, "dip_in_reflectance": {"wavelength_nm": 530, "reflectance_percent": 23}, "interband_ε2": {"0.5 eV": 55, "0.75 eV": 38, "1 eV": 23, "1.25 eV": 15, "1.5 eV": 8.4, "2 eV": 4.7, "3 eV": 7.6, "5 eV": 7.5}, "plasmonic_quality_−ε1/ε2_at_633_nm": 0.3, "colour_CIELAB": {"L*": 59, "a*": 14, "b*": -3, "C*": 15}, "sunlight_absorbed_by_an_opaque_piece_percent": 48, "daylight_through_a_10_nm_film_percent": 63, "width_of_hyperbolic_range_eV": 0.0, "absorption_of_a_small_sphere_in_water_um2_per_um3": {"400 to 700 nm": 21, "700 to 1350 nm": 11}, "mean_interband_ε2_from_800_to_2500_nm": 26}, "structure": {"cell": {"a": 4.523, "c": 10.642}, "sites": [["Ba", "2g", 0, 0.5, 0.2593], ["Mg", "1a", 0, 0, 0], ["Pd", "1b", 0.5, 0.5, 0], ["Pd", "2g", 0, 0.5, 0.611], ["As", "1c", 0.5, 0.5, 0.5], ["As", "1d", 0, 0, 0.5], ["As", "2g", 0, 0.5, 0.8608]], "relaxed_in": "r²SCAN", "starting_structure": "a calculated one from the Alexandria database"}, "ground_state": {"method": "r²SCAN", "program": "dft", "energy_above_hull_meV_per_atom": 33, "magnetic_order": "none"}, "notes_on_the_results": {"notes": ["The free electrons' plasma energy is 3.55 eV (4.1 across c and 2.1 along c). The plasmon is given for light polarised across c, where the crystal conducts best. That polarisation's ε₁ first rises through zero at 2.19 eV, but with an ε₂ of 4.4 that is too damped to count as a plasmon. With such a loss a zero counts only if its width is under a fifth of its energy, and this one's width is 0.67 eV. The lowest zero that is sharp, or has little loss, is the plasmon at 12.63 eV.", "Up to 8 eV, the mean ε₂ of the transitions between bands has a local peak of 10 at 3.6 eV. For light polarised across c, the ε₂ of the transitions between bands is already over 1 at 0.3 eV, the lowest energy that is looked at, so no onset is given. A clear window, in which it stays under 1 just above the plasmon, is looked for only where the plasmon lies under 5 eV.", "At 633 nm, by axis, ε is −3.2 + 6.0i across c and 1.6 + 3.8i along c. Depending on the polarisation, it reflects 49% across c and 20% along c, a contrast of 28 points by the unrounded values.", "Between 0.5 and 5 eV, a small sphere of it in water absorbs with its most prominent peak at 2.04 eV, where its cross-section for each volume is 32 μm² per μm³ and ε is −2.1 + 5.1i for the polarisation that absorbs most. By 5 eV that cross-section has risen further, to 50. The sphere's plasmon needs ε₁ near −3.5 and a small ε₂.", "From 6.06 eV to 6.70 eV, ε₁ is negative for one polarisation and positive for another, and that is the widest of several such stretches. But to count as hyperbolic it has to be larger in size than ε₂ in both, and no such range is 0.05 eV wide. Within that stretch it comes nearest at 6.36 eV, where ε is −0.65 + 6.7i across c and 0.62 + 6.4i along c."]}, "run_times": {"this_property": ["r²SCAN single point with independent-particle optics (10 atoms, 294 k-points, 147-point k-mesh for the optics, 160 bands, k·p interpolation between the k-points): 1.8 min on 4 vCPUs (AMD EPYC)."]}}